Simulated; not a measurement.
{"title": "Diffusion of Pd through TiSi₂, by Si vacancies", "series": ["Guests in TiSi₂, on the Si site", "Pd in silicides, on a non-metal's site"], "method": "Plane-wave PAW DFT in our DFT code, in a neutral periodic cell of the ideal crystal, of fixed size, at 0 K, with no zero-point energy or spin–orbit coupling. The learned potential PET-OMat-S 1.0 proposed starting structures, and gives none of the values. r²SCAN relaxed them with quicker settings: a 2×2×2 k-mesh, a smearing of 0.2 eV, coarser grids, larger cores for a host's late metals, and plane waves that fade out around 390 eV. r²SCAN's energies are single points at those structures, on a 6×6×5 mesh (interpolated from a coarser one) with that cutoff at 390 eV and a search for lower electronic and magnetic states, and are extrapolated from a smearing of 0.1 eV to none. PBEsol, RPBE and optB86b-vdW gave single points on the coarse mesh, with spin only where r²SCAN has moments and with those structures stretched to each one's own lattice, and take r²SCAN's correction for the mesh.", "search": "The potential found 29 forms and tried 94 paths between them. r²SCAN then made 18 relaxations, screened the saddles that could matter by single points, and made 15 climbing-image elastic bands, from bent starts. No saddle's vibrations were calculated. The search allows one vacancy, within 5.5 Å of the guest, and at most one host atom on a wrong site, so it leaves out clusters of vacancies. This is diffusion through the perfect lattice, while in a real film grain boundaries are often much faster.", "definitions": "The migration barrier is the highest saddle of the lowest path found on which the guest can travel without end, over the defect's lowest form. The pair has to travel as a whole, so the vacancy must also get round the guest, or leave it and come back. A binding energy is positive where the two attract. The activation energies are the highest saddle over the lone guest on its site, with and without the cost of making the vacancy, and hold at low temperature while few guests are paired. But where a vacancy costs less than the binding energy, most guests on these sites are paired in equilibrium, so the one with equilibrium vacancies counts from the pair, and equals the migration barrier. Clusters aren't allowed for. A guest that prefers another sort of site has to pay that difference too. A removed host atom goes to a reservoir at either of two limits. Each is where the host meets that pure element (hexagonal close-packed Ti; diamond-cubic Si) or, if that comes first, where the other element's vacancies cost nothing. Each method has its own limits, which are named as in r²SCAN. These are outer bounds, which ignore antisites, the host's other compounds and any that the guest would form. A relaxation volume is by how much the defect would swell the crystal at a fixed shape (which the bulk modulus also assumes), and directions are on the conventional cell's three axes.", "known_errors": "Against measurements, the main method's activation energies with equilibrium vacancies, taken at a pure element's chemical potential or midway between the two and not at these records' narrower limits, were 51% off on average (2.25 eV, and at worst 101% too high, for Mo in MoSi₂) for 10 cases in TiC, ZrC, NbC, NiAl, MoSi₂, TiSi₂, CoSi₂ and TiN, and 9 were too high. That misses our mark for the values. The other functionals erred alike. The cell's size and the search's limits explain a part. The rest, which wasn't tested, is probably that real samples are off stoichiometry, and diffuse by clusters of defects or along boundaries. So diffusion in a real film may be many decades faster. The barrier wasn't checked apart from the other terms. In tests, a final mesh 1.6 times as dense moved 9 barriers by 0.01 eV on average (0.4% of their size, and 0.03 eV at most), and 21 vacancies' formation energies by 0.03 eV on average (1.4% of their size, and 0.13 eV at most). Cells of twice the size moved 14 barriers by 0.09 eV on average (3.0% of their size, and 0.39 eV at most), and 12 vacancies' formation energies by 0.07 eV on average (2.3% of their size, and 0.29 eV at most). VASP in our DFT code's place moved 7 barriers by 0.01 eV on average (0.3% of their size, and 0.02 eV at most), and 4 vacancies' formation energies by 0.01 eV on average (0.3% of their size, and 0.02 eV at most). The search can miss a lower path or form. Of 53 routes that a test searched again, twice as hard and with other potentials, 4 ended with a saddle or a resting form over 0.1 eV lower, and 2 with one that much higher, by up to 23% of the barrier. Binding energies are less sure in proportion. The denser mesh moved 7 of them by 0.03 eV on average (9% of their size, and 0.06 eV at most), and the larger cells moved 10 by 0.04 eV (10%, and 0.14 eV at most).", "doubts": ["Some of these results are doubtful; see the notes after them."], "host": {"name": "TiSi₂", "structure": "the C54 phase", "space_group": "Fddd (70)", "r²SCAN lattice constants, Å": [4.779, 8.227, 8.523], "r²SCAN bulk modulus, GPa": 151, "supercell": "96 sites, at least 11.85 Å from their images", "formation energy, eV per atom": {"r²SCAN": -0.53, "PBEsol": -0.67, "RPBE": -0.52, "optB86b-vdW": -0.55}, "r²SCAN mean Bader charges, e": {"Ti": 1.25, "Si": -0.62}, "r²SCAN chemical potentials, in eV from the pure elements'": {"Ti-rich": {"Ti": 0.0, "Si": -0.79}, "Si-rich": {"Ti": -1.59, "Si": 0.0}}}, "values": {"migration barrier, eV": {"r²SCAN": 1.14, "PBEsol": 1.15, "RPBE": 1.08, "optB86b-vdW": 1.05}, "vacancy's formation energy, eV": {"against pure Si": {"r²SCAN": 2.46, "PBEsol": 2.91, "RPBE": 2.34, "optB86b-vdW": 2.54}, "Ti-rich": {"r²SCAN": 1.67, "PBEsol": 1.91, "RPBE": 1.56, "optB86b-vdW": 1.72}, "Si-rich": {"r²SCAN": 2.46, "PBEsol": 2.91, "RPBE": 2.34, "optB86b-vdW": 2.54}}, "activation energy with equilibrium vacancies, eV": {"Ti-rich": {"r²SCAN": 2.02, "PBEsol": 2.29, "RPBE": 1.93, "optB86b-vdW": 2.06}, "Si-rich": {"r²SCAN": 2.81, "PBEsol": 3.3, "RPBE": 2.7, "optB86b-vdW": 2.88}}, "binding energy of the lowest pair, eV": {"r²SCAN": 0.79, "PBEsol": 0.76, "RPBE": 0.72, "optB86b-vdW": 0.7}, "activation energy at a fixed concentration of vacancies, eV": {"r²SCAN": 0.35, "PBEsol": 0.39, "RPBE": 0.36, "optB86b-vdW": 0.34}, "r²SCAN binding energy of a pair 5.48 Å apart, partly with the quicker settings, eV": 0.13, "the path's highest hop that moves the guest": {"in which": "an atom of Si moves 2.71 Å and the guest moves 1.28 Å", "its top over the lowest pair, eV": {"r²SCAN": 0.98, "PBEsol": 1.0, "RPBE": 0.93, "optB86b-vdW": 0.88}}, "directions": "That barrier is for travel within the (0 0 1) plane or any equivalent. A vacancy that goes further than 5.5 Å from the guest wasn't tried, and might open more directions at that barrier.", "migration barrier in all three dimensions (an upper bound), eV": {"r²SCAN": 1.17, "PBEsol": 1.21, "RPBE": 1.11, "optB86b-vdW": 1.06}, "agreement": "r²SCAN, PBEsol, RPBE and optB86b-vdW put the migration barrier from 1.05 to 1.15 eV, a spread of 9% of r²SCAN's value."}, "rates": {"about": "Each is log₁₀ of a rate in s⁻¹, as ν exp(−E/kT) with that functional's energy. ν is 3.2 THz, the frequency in a sine-shaped well of the limiting hop's r²SCAN height, length and mass. That leaves out the entropy and the number of equivalent hops, which can add two or more decades, and an error of 0.1 eV is 0.75 decades at 400 °C.", "one pair's passages over the highest saddle": {"100 °C": {"r²SCAN": -2.9, "PBEsol": -3.0, "RPBE": -2.2, "optB86b-vdW": -1.6}, "400 °C": {"r²SCAN": 4.0, "PBEsol": 3.9, "RPBE": 4.4, "optB86b-vdW": 4.7}, "800 °C": {"r²SCAN": 7.1, "PBEsol": 7.1, "RPBE": 7.4, "optB86b-vdW": 7.6}}}, "the lowest form, in r²SCAN": {"form": "The guest lies off the sites, 1.33 Å from the nearest. Empty sites: Si (1.3 Å from the guest), Si (1.3 Å from the guest).", "guest's nearest atoms' distances, Å": {"Si": [2.51, 2.51, 2.51, 2.51], "Ti": [2.56, 2.56, 3.14, 3.14, 3.14, 3.14]}, "guest's Bader charge, e": -0.96, "guest's Bader volume, Å³": 20.1, "guest's moment, μB": 0.0, "relaxation volume, Å³": 2.9, "atoms around the guest (x y z from it, Å)": "Si 1.19 -0.71 -2.09; Si -1.19 -0.71 2.09; Si 1.19 0.71 2.09; Si -1.19 0.71 -2.09; Ti 2.56 0.00 0.00; Ti -2.56 0.00 0.00; Ti -1.18 -2.01 -2.10; Ti 1.18 -2.01 2.10; Ti -1.18 2.01 2.10; Ti 1.18 2.01 -2.10"}, "the highest saddle, in r²SCAN": {"on a hop in which": "an atom of Si moves 2.65 Å", "that atom's nearest atoms' distances, Å": {"Si": [2.3, 2.39], "Ti": [2.51, 2.52, 2.55, 2.74]}, "guest's nearest atoms' distances, Å": {"Si": [2.53, 2.55, 2.64, 2.7, 2.8, 3.11, 3.17, 3.22, 3.23], "Ti": [2.63, 2.66, 2.67, 2.71, 2.85]}, "guest's Bader charge, e": -0.88, "guest's Bader volume, Å³": 17.1, "guest's moment, μB": 0.0, "relaxation volume, Å³": 8.4, "atoms around the guest (x y z from it, Å)": "Si -1.14 0.56 2.18; Si 1.19 0.57 -2.18; Ti -1.18 -0.79 -2.21; Si 0.08 2.63 0.01; Ti 2.38 1.20 0.00; Ti 1.25 -0.79 2.22; Si -2.29 -1.44 0.02; Ti -2.36 1.32 0.02; Si 2.36 -1.50 0.00; Ti 0.02 -2.85 0.01; Si -1.13 1.98 -2.12; Si 1.22 2.00 2.14; Si -1.15 -2.09 2.15; Si 1.21 -2.12 -2.12"}, "path": {"about": "Energies here are r²SCAN's with the quicker settings, over form A, which is the lowest with the final ones. These hops can be repeated without end, and each round advances the guest by 2.39 Å along [1 0 0] on average.", "forms": {"A": {"energy, eV": 0.0, "form": "The guest lies off the sites, 1.33 Å from the nearest. Empty sites: Si (1.3 Å from the guest), Si (1.3 Å from the guest)."}, "B": {"energy, eV": 0.7, "form": "The guest is on a site of Si, 0.06 Å from its centre. Empty site: Si (4.7 Å from the guest)."}, "C": {"energy, eV": 0.66, "form": "The guest is on a site of Si, 0.06 Å from its centre. Empty site: Si (5.4 Å from the guest)."}, "D": {"energy, eV": 0.63, "form": "The guest is on a site of Si, 0.06 Å from its centre. Empty site: Si (4.8 Å from the guest)."}, "E": {"energy, eV": 0.45, "form": "The guest is on a site of Si, 0.12 Å from its centre. Empty site: Si (2.7 Å from the guest)."}}, "hops": [{"from": "A", "to": "B", "in which": "an atom of Si moves 2.71 Å and the guest moves 1.28 Å", "top, eV": 0.92}, {"from": "B", "to": "C", "in which": "an atom of Si moves 2.65 Å", "top, eV": 1.06}, {"from": "C", "to": "D", "in which": "an atom of Si moves 2.56 Å", "top, eV": 0.93}, {"from": "D", "to": "E", "in which": "an atom of Si moves 2.7 Å", "top, eV": 1.03}, {"from": "E", "to": "E", "in which": "the guest moves 2.63 Å", "top, eV": 0.71}, {"from": "E", "to": "D", "in which": "an atom of Si moves 2.7 Å", "top, eV": 1.03}, {"from": "D", "to": "C", "in which": "an atom of Si moves 2.56 Å", "top, eV": 0.93}, {"from": "C", "to": "B", "in which": "an atom of Si moves 2.65 Å", "top, eV": 1.06}, {"from": "B", "to": "A", "in which": "an atom of Si moves 2.71 Å and the guest moves 1.28 Å", "top, eV": 0.92}]}, "notes_on_the_results": {"doubts": ["A host atom's hop limits the path, and atoms can take wrong sites well under its top. Cycles with two host atoms on wrong sites weren't tried, so the barrier is an upper bound."]}, "run_times": ["r²SCAN relaxation of the perfect supercell, in our DFT code (96 atoms): 31 s on 16 vCPUs (AMD EPYC).", "r²SCAN single points at the full cutoff, on the fine mesh with a search for lower electronic states, and on the coarse mesh, in our DFT code, 11 runs (95 to 96 atoms): 350 to 1,677 s each on 16 vCPUs (AMD EPYC, AMD EPYC 9755, Intel Xeon).", "single points in PBEsol, RPBE, optB86b-vdW, in our DFT code, 4 runs (95 to 96 atoms): 45 to 1,109 s each on 8 vCPUs (AMD EPYC, Intel Xeon).", "relaxations of a reference crystal or molecule in each functional, in our DFT code, 8 runs (1 to 8 atoms): 5 to 85 s each on 8 vCPUs (AMD EPYC, Intel Xeon).", "a search for forms and paths with the learned potential PET-OMat-S 1.0, which only proposes structures (95 atoms): 367 s on 8 vCPUs (Intel Xeon).", "a stretch of the search for the lowest path, which is many r²SCAN relaxations and elastic bands, in our DFT code, 2 runs (95 atoms): 2 to 2,734 s each on 16 vCPUs (AMD EPYC, Intel Xeon).", "a search for single sites' forms with the learned potential PET-OMat-S 1.0, which only proposes structures, 2 runs (95 to 96 atoms): 32 to 204 s each on 4 vCPUs (AMD EPYC, Intel Xeon).", "r²SCAN relaxations of one site, in our DFT code, 2 runs (95 to 96 atoms): 180 to 213 s each on 8 vCPUs (AMD EPYC, Intel Xeon)."]}